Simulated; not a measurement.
{"formula": "Ca2La2CuTi3O12", "space_group": "P4/mmm", "property": "magnetic ground state among collinear orders", "method": {"name": "r²SCAN", "program": "dft", "known_error": "On insulators without a U in our tests, it told rightly whether a magnet has a net moment or is an antiferromagnet in 124 of 135, missed measured ordered moments by 0.4 μB on average, and gave an order to 9 of 22 that really have none. Its competing phases and elements may have used any of our builds. Put on one zero, their energies agreed within 0.13 meV per atom in nine of ten, but about one magnetic run in fifty ended in another state."}, "notes": ["The moments are spins alone, and a site's is that within a sphere whose radius is about 0.4 of its atom's shortest bond."], "caution": "Some of these results are doubtful; see the notes after them.", "structure": {"cell": {"a": 3.82, "c": 16.888}, "sites": [["Ca", "2g", 0, 0, 0.091], ["La", "2g", 0, 0, 0.3716], ["Cu", "1c", 0.5, 0.5, 0], ["Ti", "1d", 0.5, 0.5, 0.5], ["Ti", "2h", 0.5, 0.5, 0.2474], ["O", "2e", 0, 0.5, 0.5], ["O", "2f", 0, 0.5, 0], ["O", "2h", 0.5, 0.5, 0.1434], ["O", "2h", 0.5, 0.5, 0.3854], ["O", "4i", 0, 0.5, 0.2725]], "relaxed_in": "r²SCAN", "starting_structure": "a calculated one from the Open Quantum Materials Database"}, "values": {"magnetic_order": "antiferromagnetic", "kind_of_order_is_decided_in_this_method": true, "net_moment_μB_per_formula_unit": 0.0, "site_moments_μB": {"Cu": [0.51, -0.51]}, "list_of_orders": [{"order": "the ground state's order (spins opposed in all of the Cu–Cu pairs at 3.82 Å and none at 16.90 Å)", "energy_meV_per_magnetic_atom": -99}, {"order": "spins opposed in all of the Cu–Cu pairs at 3.82 Å and all at 16.90 Å", "energy_meV_per_magnetic_atom": -98}, {"order": "no moments", "energy_meV_per_magnetic_atom": -5.0}, {"order": "parallel spins (0.2 μB on Cu)", "energy_meV_per_magnetic_atom": 0}]}, "ground_state": {"method": "r²SCAN", "program": "dft", "energy_above_hull_meV_per_atom": 62}, "notes_on_the_results": {"notes": ["By their coarse meshes of k-points, the list's energies can be several meV off.", "Spins are opposed in all of the Cu–Cu pairs at 3.82 Å and in none at 5.40 Å. The spins form alternating (110) layers, 2.7 Å apart. The pairs that O bridges at over 140° are Cu–O–Cu at 3.82 Å (180°), all opposed.", "This is the lowest state found from 11 collinear starts. The list's distances and energies, per Cu, are from rougher runs with fewer k-points, on the structure relaxed from parallel spins. With the two compared states relaxed and with the full k-points, this state lies 99 meV per Cu below parallel spins. The list leaves out further states, from +14.9 up. In the list, the states at −5.0 and 0 are metals.", "Without a U, the gap in r²SCAN of a compound with moments on an open d shell can be several times too narrow."]}}